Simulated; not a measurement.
{"material": "amorphous Zr₅₁Cu₄₉", "family": "amorphous metals", "design": {"base": "Zr", "second": "Cu", "second_percent": 49, "third": null, "third_percent": 0, "fourth": null, "fourth_percent": 0}, "nominal_atomic_percent": {"Cu": 49.0, "Zr": 51.0}, "method": "The learned potential PET-MAD-S 1.6 cooled 6 melts of about 100 atoms (starting temperature 1800 to 2000 K) at 14 to 15 K/ps, with its pressure corrected to DFT's, to 45% of their starting temperature, and then to 300 K in a few ps. r²SCAN then relaxed each glass's atoms and volume at 0 K. So fast a quench leaves more disorder than a real glass has, and the composition may really crystallise or unmix. VASP then calculated the cells in r²SCAN at one k-point, without spin. A cell counts as relaxed if no force is over 0.15 eV/Å. For the moduli, our DFT code relaxed the atoms of each cell further, to a tolerance of 0.01 eV/Å, in r²SCAN at one k-point, at VASP's volume and with spin treated as in VASP. In the cells that gave moduli, no atom moved by more than 0.05 Å. Our DFT code then relaxed the atoms again under each of six strains, at ±1%. A cell gives no moduli if an atom then moves by over 0.15 Å. The cells that stay elastic may be stiffer than the others. A standard error from two or three cells can be far too small. One k-point is coarse for a metal, so a finer mesh could move the moduli either way. The moduli are Voigt's averages, an upper bound. Neighbours are counted within the mean of their solid-angle shells, and their means are over the atoms. The mean bond length averages each kind of bond's median. In the list of neighbours alone, the pairs of Zr with any metal are instead counted up to the first minimum in each pair's radial distribution function, pooled over our metallic glasses: 3.82 Å for Cu–Zr and 4.18 Å for Zr–Zr. Those minima are broad, and cutoffs that were 0.1 Å shorter would lower the count around Zr by 2%. The longest of those pairs needn't touch. The solid-angle shells leave out a large atom's furthest neighbours, so the mean coordination number is under this list's average of 13.2, and the mean bond length is shorter than it would be over this list's pairs. Counts up to those minima weren't in the check against measurements. The formation energy is from the elements' crystals and molecules, whose runs had their own cutoff and k-meshes, with no correction.", "check_against_measurements": {"summary": "Against measurements on amorphous metals, this method's mean error, and its root-mean-square error in a change, were: density 3% high and 9% (31 cases); Young's modulus 9% low and 17% (58 cases, and 2 with no value). Over amorphous materials of all sorts, they were 1% high and 2% for 50 bond lengths, and 1% high and 13% for 53 coordination numbers. No formation energy or thermal conductivity was compared. Magnetisations were compared almost only for alloys rich in Fe, Co and Ni. The spins start parallel, so a dilute alloy can keep a moment here and really be no ferromagnet, as Co₄₅Y₅₅ did, with 0.12 T. Moduli for which DFT relaxed the atoms under strain, as here, weren't compared with measurements. In those that were, a learned potential proposed how the atoms shift, which relaxes them less fully, and so gives stiffer values. So this record's method is probably further below measured moduli, on average, than that comparison shows.", "properties": {"density": {"bar": "missed, with an error in a change of 9%, against a bar of 5.5% and 80% for predicting no change", "least_change_taken_as_resolved": "10%"}, "Young's modulus": {"bar": "unchecked", "least_change_taken_as_resolved": "22%"}}}, "density_g_per_cm3": {"mean": 7.359, "standard_error": 0.01, "cells": 6}, "youngs_modulus_gpa": {"mean": 63.295, "standard_error": 4.576, "cells": 3}, "mean_coordination": {"mean": 12.09, "standard_error": 0.033, "cells": 6}, "mean_bond_length_angstrom": {"mean": 2.912, "standard_error": 0.003, "cells": 6}, "formation_energy_ev_per_atom": {"mean": -0.045, "standard_error": 0.002, "cells": 6}, "reuss_lower_bound_on_youngs_modulus_gpa": 54.723, "neighbours": {"Cu": {"Cu": {"number": 4.027, "median_distance_angstrom": 2.585}, "Zr": {"number": 7.041, "median_distance_angstrom": 2.838}}, "Zr": {"Cu": {"number": 6.765, "median_distance_angstrom": 2.838}, "Zr": {"number": 8.562, "median_distance_angstrom": 3.311}}}, "notes_on_the_results": {"remarks": ["Cell 1 gave no elastic constants. An atom moved by over 0.15 Å under a strain of 1%, which doesn't count as elastic.", "Cell 3 gave no elastic constants. An atom moved by over 0.15 Å under a strain of 1%, which doesn't count as elastic.", "Cell 6 gave no elastic constants. An atom moved by over 0.15 Å under a strain of 1%, which doesn't count as elastic."]}, "run_times": ["tight r²SCAN relaxation in our DFT code, 6 runs (98 to 102 atoms): 47 to 166 s each on 16 vCPUs (AMD EPYC, Intel Xeon).", "r²SCAN relaxations in our DFT code at a strain of each sign, 26 runs (98 to 102 atoms): 59 to 247 s each on 16 vCPUs (AMD EPYC, Intel Xeon)."]}